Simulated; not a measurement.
{"defect": "interstitial F", "place": "2.2 Å from the electrode's outer plane at interface 1", "stack": "amorphous HfO₂ between W(110) electrodes with 6.2 more O per nm²", "series": ["Interstitial F, in a stack of amorphous HfO₂ between W(110) electrodes with 6.2 more O per nm², by its depth", "Interstitials at interface 1, in a stack of amorphous HfO₂ between W(110) electrodes with 6.2 more O per nm², by the element", "Interstitial F at the interface, for amorphous HfO₂ between electrodes, by the electrode"], "model": "The clean cell has 250 atoms and an area of 114 Å², with sides of 10.4 and 11.0 Å. It repeats the electrode and the oxide with no vacuum, so it's a shorted capacitor with two interfaces, whose outer planes of metal are 19.9 Å apart. The electrode is 5 atomic planes of bcc W(110). It has r²SCAN's lattice. The oxide has 7 O atoms beyond its formula for each interface. So thin a glass lies partly in layers along the electrodes. The learned potential PET-MAD melted the oxide and cooled it over 19 ps to its bulk's density, with springs that kept the electrode whole and the layers from mixing. r²SCAN took the lowest of 3 such stacks, tried 28 local disturbances on it (none of the last round lowered it by over 0.06 eV), and relaxed its atoms and period. It is one model, and a real interface has many structures. A barrier comes from a straight line through the oxide's inner potentials, extended towards the metal, though in a glass they can bend. ", "method": "Plane-wave PAW DFT, with waves that fade out about a cutoff of 510 eV and end at 561, a shifted 2×2×1 k-mesh and 0.2 eV of Gaussian smearing, extrapolated to none. The meta-GGA r²SCAN relaxed all the atoms. The screened hybrid HSE06, the meta-GGA LAK and the GGA PBEsol are single points on its structures. Each functional's last run had a search for lower electronic states, and a free spin unless a note says otherwise. A hybrid gives the oxide the widest gap of these, and is the least suited to the metal. The learned potential PET-MAD tried it in 14 voids of this region, and relaxed 28 more starts around the best. r²SCAN relaxed 3 of the resulting forms. Before r²SCAN's lowest form was chosen, another learned potential relaxed 64 distortions of the best so far, and r²SCAN relaxed 2 of the new forms that it gave. The lattice is the clean stack's. Every formation energy includes r²SCAN's step to a 4×4×1 mesh, which is +0.03 eV. The oxide's band edges are its bulk's in the same functional, lined up by the potential at its inner atoms. A glass's lie in the tails of its bands. The cell is neutral, so any charge on the defect comes from the electrodes, whose Fermi level sets it. Every value is for this cell's 8.8 × 10¹³ defects per cm², with no correction to a lone defect. Inside the oxide that density favours smaller charges, lowers a positive defect's levels and raises a negative one's. No value has vibrations or temperature.", "known_errors": "Against 10 measured barriers for electrons, in stacks with stoichiometric interfaces, HSE06 was 1.34 eV off on average (42% of their size), mostly too low. That failed our check, as it did no better between like cases than predicting no change. Against 8 measured barriers for electrons, in stacks with oxidised interfaces, HSE06 was 0.80 eV off on average (25% of their size), mostly too low. That failed our check, as it did no better between like cases than predicting no change. A defect's shift of the barrier had the measured sign in 9 of 9 cases in HSE06, as a median over sites, though 7 of those medians were under 0.1 eV. No formation energy or size of a shift was checked. Where this model's barriers differ from a real gate's, a defect inside the oxide can take another charge there, and its energy differs by about its charge times that. In r²SCAN, doubling the cell's area (at one k-point) lowered the formation energies of charged defects inside the oxide by 0.07 to 0.21 eV in HfO₂ (four cases, averaging 3.5% of their mean size) and by 0.4 to 0.5 eV in SiO₂ (three, 23%). It moved two in amorphous Al₂O₃ by −0.1 and +0.7 eV, the second of which had rebuilt the small cell's glass, and two at an interface by up to 0.06 eV. A harder search, from other random starts, agreed within 0.02 eV in 22 of 23 sampled cases, and lowered one O vacancy in a glass by 1.4 eV (23%). Both used only PET-MAD. Further starts from another learned potential lowered 5 of 50 cases by over 0.1 eV, by a median of 0.4 eV (19%) and up to 4.8, and the method says whether this case had those. No search annealed, so a lower form can still be missed, above all in a glass.", "conventions": "A formation energy exchanges atoms with F₂ molecules. Edges and peaks count from the Fermi level, and the near atoms' places from the defect, with z rising through the oxide from interface 1 to 2. The barrier runs from the Fermi level to the oxide's conduction edge. The bands' shift fades towards a far electrode because the two are shorted. The barrier's shift follows that of the bands back to the nearer interface, and a positive one raises the electrode's effective work function. A peak is one in the density of Kohn–Sham states on the oxide's atoms near the defect, between −5 and +2.8 eV, and isn't a charge transition level. An orbital of both spins that lay wholly on those atoms would count as two states.", "formation_energy_eV": {"HSE06": -3.86, "LAK": -4.19, "r²SCAN": -4.18, "PBEsol": -3.92}, "shift_of_that_barrier_eV": {"HSE06": 0.0, "LAK": 0.01, "r²SCAN": 0.01, "PBEsol": 0.01}, "agreement_of_the_functionals": {"formation_energy": "the same sign in all, with a spread of 0.33 eV, or 8% of its mean size", "shift_of_the_barrier": "within 0.02 eV of zero in all, with a spread of 0.01 eV"}, "relaxed_structure": {"r²SCAN": {"bonds_angstrom": {"F251": {"Hf159": 2.18, "W72": 2.19}}, "new_bonds_between_host_atoms_angstrom": {"O105–Hf135": 2.76, "O125–Hf146": 2.77}, "broken_bonds_angstrom": {"W79–O134": 2.9, "Hf159–O239": 2.96}, "largest_move_of_a_host_atom_angstrom": {"within 5 Å": 0.52, "beyond": 0.18}, "near_atoms_angstrom": {"F251": [0.0, 0.0, 0.0], "Hf159": [-0.96, -1.73, 0.93], "W72": [-0.06, -0.76, -2.05], "O237": [-1.95, -1.22, -0.94], "O240": [0.03, -0.71, 2.39], "O134": [0.39, -2.42, -0.5], "O121": [-1.77, 1.9, -0.6], "O172": [0.29, 2.46, 1.43], "W68": [-0.32, 1.91, -2.19], "O84": [-2.51, -0.44, 1.6], "O110": [2.94, 0.07, -0.69], "Hf219": [1.03, 1.05, 2.68], "W75": [2.25, 1.3, -2.21], "Hf143": [-3.39, 0.81, 0.32], "W79": [2.53, -1.38, -2.15], "O117": [0.24, 3.53, -0.93], "O233": [2.68, -0.36, 2.56]}}}, "other_minima_without_the_electronic_search": {"r²SCAN": [{"eV_higher": 0.06, "bonded_to": "one Hf and one W"}, {"eV_higher": 0.73, "bonded_to": "one Hf and one W"}]}, "electrons": {"HSE06": {"oxide_edges_nearest_the_defect_in_the_clean_stack_eV": {"valence": -4.11}, "those_edges_as_the_layer_of_defects_shifts_them_eV": {"valence": -4.11}, "peaks_that_it_adds_in_that_gap": "none found", "bader_electrons_gained_by_the_electrode": -0.53, "bader_charges": {"F251": -0.79, "Hf159": 2.78, "W72": 0.66}, "their_changes_from_the_clean_stack": {"Hf159": 0.01, "W72": 0.17}, "spin_on_the_near_atoms_muB": 0.0, "shift_of_the_oxide's_bands_eV_by_distance_from_that_interface": {"4 Å": 0.0, "7 Å": 0.01, "10 Å": 0.0, "13 Å": 0.0, "16 Å": 0.0}}, "LAK": {"oxide_edges_nearest_the_defect_in_the_clean_stack_eV": {"valence": -3.47}, "those_edges_as_the_layer_of_defects_shifts_them_eV": {"valence": -3.48}, "peaks_that_it_adds_in_that_gap": "none found", "bader_electrons_gained_by_the_electrode": -0.53, "bader_charges": {"F251": -0.8, "Hf159": 2.79, "W72": 0.65}, "their_changes_from_the_clean_stack": {"Hf159": 0.02, "W72": 0.16}, "spin_on_the_near_atoms_muB": 0.0, "shift_of_the_oxide's_bands_eV_by_distance_from_that_interface": {"4 Å": 0.0, "7 Å": 0.02, "10 Å": 0.0, "13 Å": 0.0, "16 Å": 0.0}}, "r²SCAN": {"oxide_edges_nearest_the_defect_in_the_clean_stack_eV": {"valence": -3.37}, "those_edges_as_the_layer_of_defects_shifts_them_eV": {"valence": -3.37}, "peaks_that_it_adds_in_that_gap": "none found", "bader_electrons_gained_by_the_electrode": -0.51, "bader_charges": {"F251": -0.78, "Hf159": 2.73, "W72": 0.65}, "their_changes_from_the_clean_stack": {"Hf159": 0.01, "W72": 0.17}, "spin_on_the_near_atoms_muB": 0.0, "shift_of_the_oxide's_bands_eV_by_distance_from_that_interface": {"4 Å": 0.0, "7 Å": 0.02, "10 Å": 0.0, "13 Å": 0.0, "16 Å": 0.0}}, "PBEsol": {"oxide_edges_nearest_the_defect_in_the_clean_stack_eV": {"valence": -3.04}, "those_edges_as_the_layer_of_defects_shifts_them_eV": {"valence": -3.03, "conduction": 0.86}, "peaks_that_it_adds_in_that_gap": "none found", "bader_electrons_gained_by_the_electrode": -0.48, "bader_charges": {"F251": -0.75, "Hf159": 2.62, "W72": 0.64}, "their_changes_from_the_clean_stack": {"Hf159": 0.02, "W72": 0.18}, "spin_on_the_near_atoms_muB": 0.0, "shift_of_the_oxide's_bands_eV_by_distance_from_that_interface": {"4 Å": 0.0, "7 Å": 0.02, "10 Å": 0.01, "13 Å": 0.0, "16 Å": 0.0}}}, "run_times": ["survey of an interstitial's places with the learned potential PET-MAD (251 atoms): 215 s on 16 vCPUs (AMD EPYC).", "search of the defect's forms with the learned potential PET-MAD (251 atoms): 352 s on 16 vCPUs (AMD EPYC).", "relaxation with r²SCAN, 6 runs (250 to 251 atoms): 175 to 1,422 s each on 16 vCPUs (AMD EPYC, AMD EPYC 9755, Intel Xeon, Intel Xeon 6975P-C).", "single point with r²SCAN, 3 runs (250 to 251 atoms): 482 to 3,460 s each on 32 vCPUs (AMD EPYC, Intel Xeon).", "relaxations with a learned potential, and not DFT (251 atoms): 10 s on one shared H100.", "single point with r²SCAN (251 atoms): 23 s on one H100.", "single point with HSE06, 2 runs (250 to 251 atoms): 222 to 270 s each on one H100.", "single point with LAK, 2 runs (250 to 251 atoms): 974 to 2,137 s each on 32 vCPUs (AMD EPYC, Intel Xeon).", "single point with PBEsol, 2 runs (250 to 251 atoms): 487 to 1,788 s each on 32 vCPUs (AMD EPYC, Intel Xeon)."]}